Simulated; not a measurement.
{"step": "CHCHO* → C2H2* + O*", "face": "W(110)", "about": "Part of a network of reactions for the thermal atomic layer deposition of W on itself. The slab was cut from the crystal at rev-vdW-DF2's lattice (a = 3.172 Å), and is 6.7 Å thick, with its lowest 50% of atoms held. In rev-vdW-DF2's tests of this slab with Cl, CO and an adatom, a finer k-mesh than the energies' moved an energy of adsorption by up to 0.04 eV (2.1%), a wider cell (where the site was the same) by 0.010 eV (0.5%), and more held layers by 0.02 eV (0.8%), where the percentages are of those energies' mean size.", "method": "Plane-wave PAW DFT in our DFT code. rev-vdW-DF2 made the structures and vibrations, from starts that learned potentials proposed, and r²SCAN+rVV10, optB88-vdW and RPBE are single points on those structures. optB88-vdW is close kin to rev-vdW-DF2, so their agreement shows little, and RPBE has no dispersion, so it binds large fragments too weakly. A star marks what is adsorbed. Each fragment is alone in its cell on a clean face, where a film that grows is crowded and rough. Energies are electronic, with no zero-point energy unless they say so. The slab is W64, with its lowest 32 atoms held, in a cell of 1.14 nm² by 22.5 Å, with a dipole correction. Its k-mesh is 3×3 for structures and 3×3 for energies, which are extrapolated from a Gaussian smearing of 0.2 eV. Each energy had a search for lower electronic states. rev-vdW-DF2's also tested for a magnet, and the other methods have spin only where it found one. Wavenumbers are with the slab held still, so by the reduced mass the stretch of a bond to one of its atoms is too low, by up to about half where that atom is much the lighter. Reactants and products are each at their lowest found, and apart, from runs that aren't among those timed here. Atoms count as bonded within 1.22 times the sum of their covalent radii plus 0.1 Å, and hollows of different stacking aren't told apart.", "search": "The learned potential PET-MAD began 18 scans and 40 guesses with the bonds half made, and refined the lowest, which it also tried at 24 other places. Another learned potential climbed from 32 copies of the lowest tops. DFT tried 3 of the lowest paths, and a lower one may exist. Moves between sites and conformers are taken to be faster than the step. One calculator jumped between all these structures, which is the likely cause of any warning on its trajectory's energy.", "known_errors": ["Against 15 barriers of small molecules on Ru, Rh, Ir and NiAl, derived from measurements (three are those of functionals that match molecular beams, one of them RPBE), the mean absolute error was 0.41 eV (46% of the mean size) in rev-vdW-DF2, 0.50 (55%) in r²SCAN+rVV10, 0.35 (39%) in optB88-vdW and 0.16 (18%) in RPBE. On average rev-vdW-DF2 put the 7 from the gas 0.56 eV (77%) too low, the 5 splittings on the surface 0.29 eV (31%) too low and the 3 recombinations 0.28 eV (22%) too high. In rev-vdW-DF2, 29 differences between them of over 0.2 eV (0.87 on average) were 58% off, and 86% had the right sign. So rev-vdW-DF2 missed our pass mark (0.2 eV and 25%, with differences under 50% off and 85% right in sign). RPBE met it. Trends between faces are barely tested. No measured case had a halogen, a precursor or a large ligand, or was on Mo or a silicide.", "A random 162 steps were searched again on PET-MAD alone, about three times as hard and from another seed. In rev-vdW-DF2 its top was over 0.1 eV lower (about 14% of a typical barrier) in 24, and that much higher in 11. Only 10 of the lower ones were converged saddles that lead to the products, and those were at most 0.5 eV lower.", "As a test of the program alone, VASP made r²SCAN+rVV10 single points on the same structures for 1099 steps of smaller fragments without spin. Its barriers differed from our DFT code's by a mean 0.004 eV (0.6% of their mean size), and by at most 0.03."], "outcome": "The top is a saddle that was converged on DFT's forces, with a negative curvature along its mode. DFT relaxations from its two sides gave the structures before and after it. Those could stop at 0.05 eV/Å, so either may be a shelf and no true minimum.", "top_above_the_reactants_eV": {"rev-vdW-DF2": 0.2, "r²SCAN+rVV10": 0.2, "optB88-vdW": 0.19, "RPBE": 0.24, "range": "0.05 eV, 24% of their mean size (0.01 eV without RPBE)"}, "reaction_energy_eV": {"rev-vdW-DF2": -2.63, "r²SCAN+rVV10": -2.87, "optB88-vdW": -2.63, "RPBE": -2.61, "range": "0.26 eV, 10% of their mean size (0.24 eV without RPBE)", "signs": "agree"}, "rates": {"about": "By transition-state theory, at kT/h over the highest in free energy of the top and the two sides, with no tunnelling, diffusion or count of equivalent paths. Where two fragments meet, a constant is per site, and is to be multiplied by both coverages. The adsorbate's atoms vibrate harmonically on a rigid slab, with imaginary modes and those under 50 cm⁻¹ raised to that, which understates the entropy of what is loosely bound.", "°C": [200, 300, 400], "forward": {"rev-vdW-DF2_zero_point_change_to_the_top_eV": -0.04, "rev-vdW-DF2_prefactor_over_the_top_at_300_°C_per_s": "7.3e+12", "log10_rate_constant_per_s": {"rev-vdW-DF2": [11.2, 11.5, 11.7], "r²SCAN+rVV10": [11.1, 11.5, 11.7], "optB88-vdW": [11.2, 11.5, 11.8], "RPBE": [10.7, 11.1, 11.4], "range": [0.5, 0.4, 0.4], "range_without_RPBE": [0.1, 0.0, 0.1]}}, "backward": {"rev-vdW-DF2_zero_point_change_to_the_top_eV": -0.02, "rev-vdW-DF2_prefactor_over_the_top_at_300_°C_per_s": "1.2e+13", "log10_rate_constant_per_s": {"rev-vdW-DF2": [-16.9, -11.6, -7.9], "r²SCAN+rVV10": [-19.5, -13.8, -9.8], "optB88-vdW": [-16.8, -11.5, -7.8], "RPBE": [-17.2, -11.8, -8.1], "range": [2.7, 2.3, 2.0], "range_without_RPBE": [2.7, 2.3, 2.0]}}}, "in_rev-vdW-DF2": {"apart": {"CHCHO*": "C to 3 W; C to 2 W; O to 2 W", "C2H2*": "C to 3 W (×2)", "O*": "O to 3 W"}, "along_the_path": {"before": {"eV_against_the_top_on_the_structures_mesh": -0.2, "parting_C3–O5_Å": 1.43, "bonded": "C to 3 W; C to 2 W; O to 2 W"}, "top": {"eV_against_the_top_on_the_structures_mesh": 0.0, "parting_C3–O5_Å": 1.64, "bonded": "C to 3 W (×2); O to 3 W"}, "after": {"eV_against_the_top_on_the_structures_mesh": -1.61, "parting_C3–O5_Å": 2.48, "bonded": "C to 3 W (×2); O to 3 W"}}, "at_the_top": {"bonds_to_the_slab_Å": {"C1–W(s)": [2.19, 2.24, 2.32], "C3–W(s)": [2.32, 2.32, 2.61], "O5–W(s)": [2.09, 2.15, 2.5]}, "own_bonds_Å": {"C1–H2": 1.1, "C1–C3": 1.46, "C3–H4": 1.09, "C3–O5": 1.64}, "bader_charge_e": -1.73, "bader_charges_e": {"C1": -0.74, "H2": 0.07, "C3": -0.14, "H4": 0.08, "O5": -1.0}, "work_function_eV": {"clean": 5.02, "with_it": 4.69}, "d_band_centre_of_the_bonded_atoms_when_clean_eV": 0.0, "largest_move_of_a_slab_atom_Å": 0.11, "wavenumbers_cm-1": "452i 182 273 299 422 455 468 502 715 873 1044 1080 1175 2921 3030", "structure_Å": "C1 0.00 0.00 1.54; H2 -0.52 0.35 2.44; C3 1.24 -0.73 1.77; H4 1.71 -0.73 2.75; O5 1.03 -2.33 1.48; W(s) 1.47 0.84 0.08; W(s) -0.46 -1.72 0.05; W(s) -1.31 0.89 0.02; W(s) 2.46 -1.73 0.07; W(s) 0.57 -4.31 0.03"}}, "run_times": ["a search for a fragment's poses with the learned potential PET-MAD (69 atoms): 256 s on 16 vCPUs (Intel Xeon).", "a search for a step's saddles with the learned potential PET-MAD (69 atoms): 347 s on 16 vCPUs (AMD EPYC).", "rev-vdW-DF2 search for a saddle and its ends in our DFT code, with the learned potential PET-MAD choosing the steps, 2 runs (69 atoms): 796 to 1,826 s each on 16 vCPUs (AMD EPYC, Intel Xeon).", "rev-vdW-DF2 relaxation of a slab in our DFT code (64 atoms): 78 s on 16 vCPUs (Intel Xeon).", "rev-vdW-DF2 single point on a slab in our DFT code, with a search for lower electronic states, 3 runs (64 to 69 atoms): 35 to 337 s each on 16 vCPUs (AMD EPYC).", "r²SCAN+rVV10 single point on a slab in our DFT code, with a search for lower electronic states, 2 runs (64 to 69 atoms): 196 to 464 s each on 16 vCPUs (Intel Xeon).", "optB88-vdW single point on a slab in our DFT code, with a search for lower electronic states, 2 runs (64 to 69 atoms): 57 to 75 s each on 16 vCPUs (AMD EPYC).", "RPBE single point on a slab in our DFT code, with a search for lower electronic states, 2 runs (64 to 69 atoms): 36 to 97 s each on 16 vCPUs (AMD EPYC, Intel Xeon).", "searches for saddles and their ends with a learned potential, and not DFT (69 atoms): 17 s on one shared H100.", "rev-vdW-DF2 force constants of an adsorbate by finite differences in our DFT code (69 atoms): 1,192 s on 16 vCPUs (Intel Xeon)."]}